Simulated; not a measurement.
{"formula": "CrV2MoO6", "space_group": "R3", "property": "lattice thermal conductivity", "of": {"temperature_K": 600}, "method": {"name": "the phonons' Boltzmann equation with three-phonon, four-phonon and isotope scattering but none by spins, and wave-like tunnelling between branches, on forces from r²SCAN+U", "program": "Our DFT code, phono3py 4.13 and FourPhonon 1.3, with our own scripts for the force constants", "known_error": "In our test of r²SCAN near 300 K on 44 crystals that are bonded in three dimensions, it lay typically 13% above single crystals' measured values and 50% above polycrystals', and one in ten was off by a factor of 2. None of those was a metal or a magnet, or held hydrogen."}, "notes": ["Cr and Mo are ordered here on sites with like surroundings, over which a real sample may mix them at random. The conductivity is the ordered model's. Scattering by disorder is left out, so the disordered alloy's may be several times lower, above all where it mixes unlike masses.", "The conductivity is a mean over directions, for the perfect lattice as it is at 0 K, whether or not that survives to this temperature.", "The force constants were fitted to the forces in 70 randomly displaced supercells, with Born charges found by perturbation theory in our DFT code with PBEsol+U, on the crystal as relaxed in that, with a U of 2.8 eV on Cr, 4.38 eV on Mo and 2.4 eV on V.", "The forces are those of the antiferromagnetic state that was calculated, at 0 K. Heat that the spins carry is left out, and so is their scattering of phonons. That scattering would lower the lattice's part, above all where the spins are disordered. In our test at 300 K, MnF₂, MnO and MnTe, and NiO and Fe₂O₃ with a U, came out at 0.7 to 1.4 times their measured conductivities, but Cr₂O₃ at 3.4 times.", "The strongest bonds set the cubic forces' share, which says little of a loosely held atom.", "The carriers' medians are weighted by the heat that each mode carries, and that of the free path needn't be the product of the other two. These medians follow whichever modes still carry the heat, so more scattering can raise them.", "Branches are counted from the lowest at each wavevector.", "The phonons' mesh has 1,089 wavevectors, and a listed mode's share of the heat is that of all its equivalent wavevectors together. The modes nearest Γ also stand for the longer waves that the mesh misses, so their shares, and those of the lowest frequencies, depend on the mesh.", "Tunnelling between branches is in the conductivity, and is left out of the shares of the heat and of the medians.", "An element's sites are numbered in the order in which the structure lists them.", "The heat capacity and the diffusivity too are the vibrations' alone.", "Wavevectors q are in the reciprocal axes of the conventional cell.", "The remaining notes are on the crystal's structure and ground state.", "In r²SCAN+U, our DFT code puts Mo₂O₃, of which our lists have no measured sample, 0.2 eV per Mo below a mixture of Mo and MoO₂, with the metal at its fitted energy. VASP, whose U acts on other orbitals, puts it 0.1 eV above. So the energy of a reaction in which trivalent Mo changes its valence is unsure by a few tenths of an eV per Mo, which can bear on the energy above the hull.", "The gap in r²SCAN+U may be too narrow, but a U on Mo or W can also open a gap in a crystal that is really a metal.", "r²SCAN+U can choose the wrong magnetic order, or give one to a crystal that really has none."], "values": {"conductivity_W_per_m_K": 8.4, "conductivity_by_axis_W_per_m_K": {"a": 8.1, "b": 8.1, "c": 9.2}, "isotopically_pure_conductivity_W_per_m_K": 8.5, "conductivity_in_100_nm_grains_W_per_m_K": 6.0, "conductivity_by_axis_within_one_100_nm_grain_W_per_m_K": {"a": 5.7, "b": 5.7, "c": 6.5}, "frequency_below_which_heat_is_carried_in_100_nm_grains_cm-1": {"50%": 112, "90%": 252}, "percent_of_heat_by_the_lowest_three_branches_in_100_nm_grains": 79, "lattice_thermal_diffusivity_mm2_per_s": 2.3, "isochoric_heat_capacity_MJ_per_m3_K": 3.65, "heat_carriers": {"median_free_path_nm": 27, "median_speed_km_per_s": 3.9, "median_lifetime_ps": 5.8, "percent_of_heat_capacity_that_carries_half_the_heat": 0.86}, "frequency_below_which_heat_is_carried_cm-1": {"50%": 91, "90%": 229}, "percent_of_heat_by_frequency_cm-1": {"0 to 50": 17, "50 to 100": 37, "100 to 150": 27, "150 to 200": 7, "200 to 250": 5, "250 to 300": 3, "over 300": 4}, "percent_of_heat_by_branch": {"1": 32, "2": 25, "3": 28, "4": 2, "5": 1, "6": 1, "7 to 30": 11}, "modes_that_carry_the_most_heat": [{"branch": 3, "at": "q = (1/11, 0, 0)", "equivalent_wavevectors": 6, "frequency_cm-1": 53, "speed_km_per_s": 7.7, "lifetime_ps": 26, "percent_of_heat": 6.9}, {"branch": 3, "at": "q = (0, 0, 1/3)", "equivalent_wavevectors": 2, "frequency_cm-1": 61, "speed_km_per_s": 7.5, "lifetime_ps": 33, "percent_of_heat": 3.7}, {"branch": 1, "at": "q = (1/11, 0, 1/3)", "equivalent_wavevectors": 6, "frequency_cm-1": 39, "speed_km_per_s": 3.7, "lifetime_ps": 58, "percent_of_heat": 3.5}, {"branch": 2, "at": "q = (1/11, 0, 0)", "equivalent_wavevectors": 6, "frequency_cm-1": 31, "speed_km_per_s": 4.4, "lifetime_ps": 34, "percent_of_heat": 2.9}, {"branch": 1, "at": "q = (1/11, 0, 0)", "equivalent_wavevectors": 6, "frequency_cm-1": 26, "speed_km_per_s": 4.2, "lifetime_ps": 36, "percent_of_heat": 2.8}, {"branch": 2, "at": "q = (0, 1/11, 1/3)", "equivalent_wavevectors": 6, "frequency_cm-1": 41, "speed_km_per_s": 4.1, "lifetime_ps": 27, "percent_of_heat": 2.0}, {"branch": 3, "at": "q = (1/11, 0, 1/3)", "equivalent_wavevectors": 6, "frequency_cm-1": 81, "speed_km_per_s": 7.4, "lifetime_ps": 7.8, "percent_of_heat": 1.9}, {"branch": 3, "at": "q = (1/11, 1/11, 0)", "equivalent_wavevectors": 6, "frequency_cm-1": 91, "speed_km_per_s": 7.4, "lifetime_ps": 9.8, "percent_of_heat": 1.9}], "heat_capacity_weighted_anharmonic_linewidth_percent_of_frequency": 2.1, "cubic_forces_at_classical_thermal_displacements_percent_of_harmonic": 21, "four_phonon_percent_of_heat_carrying_phonons_scattering": 4, "tunnelling_percent_of_conductivity": 5}, "structure": {"cell": {"a": 5.084, "c": 14.056}, "sites": [["Cr", "3a", 0, 0, 0], ["V", "3a", 0, 0, 0.1971], ["V", "3a", 0, 0, 0.6958], ["Mo", "3a", 0, 0, 0.4992], ["O", "9b", 0.0176, 0.3495, 0.2661], ["O", "9b", 0.0423, 0.6806, 0.7618]], "relaxed_in": "r²SCAN+U (U = 1 eV on Cr, 1 eV on V and 2.7 eV on Mo)", "starting_structure": "a calculated one from the Alexandria database"}, "ground_state": {"method": "r²SCAN+U", "program": "our DFT code", "energy_above_hull_meV_per_atom": 15, "magnetic_order": "antiferromagnetic"}, "notes_on_the_results": {"notes": ["The conductivity would be 4% higher without four-phonon scattering, and unchanged in the relaxation-time approximation.", "Our own correction for the longest sound waves, which phono3py's mesh samples poorly, gives 12% of the conductivity.", "The grains' walls are taken to scatter every phonon. The conductivity in grains includes 0.46 W/(m K) of tunnelling, which was calculated again with the walls' scattering added to the modes' widths. The values by axis within one grain include tunnelling.", "Tunnelling isn't calculated again for the mean values without four-phonon scattering and with one isotope of each element, but is held at 0.46 W/(m K).", "By the fitted force constants, the lowest optical mode at Γ is 211 cm⁻¹, moving the atoms mostly along c, with 44% of its kinetic energy on Mo, 39% on V (36% on V1) and 12% on Cr; and the lowest mode of the waves that double the cell, at q = (0, 1/2, 1), is 120 cm⁻¹, with 37% of its kinetic energy on Mo, 29% on V (15% on V2 and 14% on V1), 23% on O (12% on O1 and 11% on O2) and 11% on Cr. A mode can be low because its atoms are heavy, so these shares needn't show which atom is held most loosely.", "A separate calculation of its harmonic spectrum, by frozen waves, found no imaginary mode at its own wavevectors."]}, "run_times": {"this_property": ["Drawing of randomly displaced supercells: 2 s on 4 vCPUs (AMD EPYC).", "Our DFT code, r²SCAN+U single point, 74 runs (spin-polarised): from 33 s (60 atoms, 2×2×2 k-mesh) to 3.8 min (100 atoms, 18 k-points) on 16 vCPUs (AMD EPYC), summing to 1.7 h.", "Our DFT code, PBEsol+U single point, 4 runs (20 atoms, spin-polarised): from 7 s (32 k-points, light settings) to 15 s (49 k-points) on 4 vCPUs (AMD EPYC), summing to 44 s.", "Our DFT code, PBEsol+U single point (20 atoms, 242 k-points, spin-polarised): 17 s on 16 vCPUs (AMD EPYC).", "Our DFT code, PBEsol+U search for the lowest filling of the orbitals, 2 runs (20 atoms, 16 k-points, spin-polarised, light settings): 7 to 48 s each on 4 vCPUs (AMD EPYC).", "Our DFT code, PBEsol+U relaxation (20 atoms, 49 k-points, spin-polarised, 6 steps): 13 s on 16 vCPUs (AMD EPYC).", "Our DFT code, PBEsol+U single point with band energies, 3 runs (20 atoms, 242 k-points, spin-polarised): from 16 s (bands at 7 k-points) to 21 s (bands at 48 k-points) on 16 vCPUs (AMD EPYC), summing to 54 s.", "Our DFT code, PBEsol+U DFPT permittivity and Born charges with their ground state (20 atoms, 108 k-points, further k-points of its own for the field's response, spin-polarised): 52 s on 16 vCPUs (AMD EPYC).", "phono3py and FourPhonon, phonon Boltzmann transport with three-phonon scattering and randomly sampled four-phonon processes, after a fit of force constants to given forces (10 atoms, 1,089 three-phonon q-points): 4.3 min on 16 vCPUs (AMD EPYC).", "Together these used 30 vCPU-hours."]}}